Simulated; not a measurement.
{"formula": "Cs3Bi2Br9", "space_group": "P-3m1", "property": "an insulator's quasiparticle gap, with spin–orbit coupling", "method": {"name": "G₀W₀ with spin–orbit coupling, starting from the crystal as relaxed in r²SCAN+rVV10", "program": "dft", "run_in": "G₀W₀ with spin–orbit coupling", "as_run": ["G₀W₀ from r²SCAN, by the DFT code, on the structure that r²SCAN+rVV10 relaxed in the DFT code, with the screening's full dependence on frequency and without phonons. Each band edge is then moved as spin–orbit coupling moves it in r²SCAN."], "by_quantity": ["band gap, least direct gap: G₀W₀ from r²SCAN, plus r²SCAN's shift by spin–orbit coupling"], "in_general": "One step of many-body perturbation theory corrects the band edges, usually r²SCAN's. With elements beyond Ni, each then moves as spin–orbit coupling moves it in r²SCAN. Excitons and phonons are left out. On 23 heavy-atom crystals it missed measured gaps by 0.2 eV on average and 0.9 at worst, mostly too wide. Beyond those, CsF's was 0.8 too narrow. Copper's filled d levels make gaps about 1 eV too narrow, probably partly because our basis is incomplete. The DFT code calculates the quasiparticle levels, and r²SCAN's with and without the coupling. Our own scripts extrapolate the first in plane waves and k-points, interpolate them onto the crystal's denser bands, and add the coupling's effect.", "caveats": ["No parameter was fitted to measurement, but r²SCAN is G₀W₀'s usual start here because it came nearest to measured gaps in tests, which may have included this crystal."]}, "notes": ["G₀W₀ from r²SCAN, by the DFT code, on the structure that r²SCAN+rVV10 relaxed in the DFT code, with the screening's full dependence on frequency and without phonons. Each band edge is then moved as spin–orbit coupling moves it in r²SCAN."], "caution": "Some of these results are doubtful; see the notes after them.", "values": {"band_gap_by_G₀W₀_plus_r²SCAN's_shift_by_spin–orbit_coupling_in_eV": 3.25, "least_direct_gap_by_G₀W₀_plus_r²SCAN's_shift_by_spin–orbit_coupling_in_eV": 3.39, "excess_of_the_least_direct_gap_over_the_band_gap_by_G₀W₀_plus_r²SCAN's_shift_by_spin–orbit_coupling_in_eV": 0.15}, "structure": {"cell": {"a": 7.896, "c": 9.798}, "sites": [["Cs", "1a", 0, 0, 0], ["Cs", "2d", "1/3", "2/3", 0.336], ["Bi", "2d", "1/3", "2/3", 0.8068], ["Br", "3e", 0.5, 0, 0], ["Br", "6i", 0.1638, 0.8362, 0.6593]], "relaxed_in": "r²SCAN+rVV10", "starting_structure": "a measured one from the Crystallography Open Database"}, "notes_on_the_results": {"notes": ["Band gap in G₀W₀, with spin–orbit coupling: 3.25 eV, indirect, from a point near k = (0.12, 0.08, 0) to A. The least direct gap is 3.39 eV, at Γ. Here k is in the reciprocal axes of the conventional cell. Without the coupling the band gap is 4.09 eV. The steps and the error that follow are of that gap.", "In r²SCAN without rVV10, G₀W₀'s two edge states lie 2.78 eV apart. With bare exact exchange in place of r²SCAN's exchange and correlation they would lie 8.1 eV apart, so screening takes back 4.0 eV. The quasiparticles' weights Z are 0.79 at the top and 0.81 at the bottom.", "Convergence: 18 k-points, with the screening and the empty bands cut off at 100 eV, give an unconverged 3.89 eV. Extrapolating the mesh, from 8 and 18 points, changes that by −0.02 eV. Extrapolating the basis, by runs with harder PAW files and cutoffs of up to 260 eV on a coarser mesh, and by a remainder that is fitted to higher cutoffs in small cells, changes it by +0.21 eV. An edge lies between the mesh's points, where the correction is interpolated. The numerical error is about ±0.06 eV, mostly from the basis."], "on_the_method": {"caveats": ["An edge lies between the mesh's points, where the correction is interpolated. The numerical error is about ±0.06 eV, mostly from the basis."], "uncertainty_of_the_calculation": {"band gap": "0.06 eV"}}}, "run_times": {"this_calculation": ["G₀W₀@r²SCAN quasiparticle energies with their ground state, 3 runs (14 atoms): from 28 s (2×2×2 k-mesh, 1,261 bands, 100 eV screening cutoff) to 61 s (18 k-points, 1,261 bands, 100 eV screening cutoff) on 16 vCPUs (AMD EPYC), summing to 2.3 min.", "G₀W₀@r²SCAN quasiparticle energies with their ground state, 2 runs (14 atoms, 1 k-point): 21 s (1,261 bands, 100 eV screening cutoff) and 61 s (1,406 bands, 105 eV screening cutoff) on 4 vCPUs (AMD EPYC).", "G₀W₀@r²SCAN quasiparticle energies with their ground state (14 atoms, 1 k-point, 5,150 bands, 260 eV screening cutoff): 90 s on 60 vCPUs (Intel Xeon).", "r²SCAN+rVV10 single point with band energies, 2 runs (14 atoms, 18 k-points): 6 s (bands at 4 k-points) and 8 s (bands at 2 k-points) on 4 vCPUs (AMD EPYC).", "r²SCAN single point, 2 runs (14 atoms): 8 s (18 k-points) and 23 s (100 k-points) on 4 vCPUs (AMD EPYC).", "r²SCAN single point with band energies (14 atoms, 18 k-points, bands at 45 k-points): 11 s on 16 vCPUs (AMD EPYC).", "r²SCAN single point with band energies, 2 runs (14 atoms, 18 k-points): 5 s (bands at 2 k-points) and 18 s (bands at 15 k-points) on 4 vCPUs (AMD EPYC).", "r²SCAN+SOC single point with band energies (14 atoms, 18 k-points, with a search for the band edges over many further k-points): 15 s on 16 vCPUs (Intel Xeon).", "Together these used 2.4 vCPU-hours."]}}